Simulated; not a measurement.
{"formula": "BaMn2Sb2", "space_group": "I4/mmm", "property": "sound speeds, the Debye temperature, and rough estimates of the thermal conductivity", "method": {"name": "Christoffel's equation for sound, starting from the crystal as relaxed in vdW-DF2", "program": "VASP 6.6.1", "run_in": "vdW-DF2", "by_quantity": ["Debye temperature, longitudinal speed of sound, transverse speed of sound: vdW-DF2, from the elastic constants"], "in_general": "The elastic constants, from strained cells in the ground state's own method, give the speeds and the Debye temperature. Cahill's model gives the conductivity of a glass, and Slack's formula a rough one for the crystal, with no scattering calculated and the anharmonicity guessed from Poisson's ratio. In our test on 51 measured crystals, with r²SCAN's elastic constants, Slack's was typically off by a factor of 2.6, either way. The ground state's own program gives the stresses. Our own scripts fit the elastic constants to them, and apply the published formulas."}, "structure": {"cell": {"a": 4.486, "c": 14.804}, "sites": [["Ba", "2a", 0, 0, 0], ["Mn", "4d", 0, 0.5, 0.25], ["Sb", "4e", 0, 0, 0.3616]], "relaxed_in": "vdW-DF2", "starting_structure": "a calculated one from the Materials Project"}, "values": {"longitudinal_sound_speed_of_a_polycrystal_in_km/s": 3.14, "shear_sound_speed_of_a_polycrystal_in_km/s": 1.64, "Debye_mean_of_the_sound_speeds_in_km/s": 1.81, "highest_sound_speed_in_any_direction_in_km/s": 3.54, "lowest_sound_speed_in_any_direction_in_km/s": 1.45, "acoustic_impedance_of_a_polycrystal_in_MRayl": 17.2, "Debye_temperature_from_the_elastic_constants_in_K": 174, "least_lattice_thermal_conductivity_at_300_K_by_Cahill's_model_in_W/(m_K)": 0.36, "lattice_thermal_conductivity_at_300_K_by_Slack's_formula_in_W/(m_K)": 1.6}, "notes_on_the_results": {"notes": ["Sound, from the elastic constants by VASP's vdW-DF2: in a polycrystal 3.14 km/s lengthwise and 1.64 in shear, from a bulk modulus of 34.4 GPa, a shear modulus of 14.7 GPa and a density of 5.47 g/cm³. Its acoustic impedance is 17.2 MRayl.", "The three waves' speeds in km/s are 3.54, 1.54 and 1.45 along a; 3.03, 1.45 and 1.45 along c. Over all directions they range from 1.45 to 3.54.", "Debye temperature: 174 K, from a mean speed of 1.81 km/s, which is over the single crystal's directions and weights the slowest waves most.", "Cahill's model gives 0.36 W/(m K) at 300 K for the conductivity that its lattice would have as a glass, which is roughly the least that it could have.", "Slack's formula gives 1.6 W/(m K) at 300 K, for 5 atoms in the primitive cell and a Grüneisen parameter of 1.85, which is only guessed from Poisson's ratio, 0.31. No scattering of phonons was calculated."]}, "run_times": {"this_calculation": ["The learned potential PET-OMat, finite-difference Hessian to precondition DFT's relaxation, 5 runs (5 atoms): 9 to 11 s each on 4 vCPUs (AMD EPYC), summing to 53 s.", "VASP, vdW-DF2 relaxation in a fixed cell for the elastic constants, 5 runs (5 atoms, 15×15×15 k-mesh, spin-polarised): from 14 min (2 steps) to 3.1 h (4 steps) on 16 vCPUs, summing to 7.8 h.", "Together these used 125 vCPU-hours."]}}